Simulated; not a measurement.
{"material": "amorphous SiO₂/largely crystalline HfO₂ with an oxide layer of 75% Li and 25% Pr", "family": "dipole layers between amorphous silica and largely crystalline hafnia", "design": {"dopant": "Pr", "codopant": "Li", "share": 75}, "added_cations_1e14_per_cm2": {"Li": 5.44, "Pr": 1.81}, "method": "Learned potentials made this structure. NEP89 quenched the two films, and PET-MAD relaxed them, and then, with every mass set to 25 u, melted the middle of the stack at 5000 K, held it at 3200 K for 4.5 ps, cooled it to 1400 K in 9 ps and then to 100 K, and relaxed it. r²SCAN in our DFT code at 500 eV (PAW, Γ point, dipole correction) then relaxed it for up to 12 steps, towards 0.12 eV/Å. Atoms tagged 0 stayed where the potentials put them, and those tagged 2 moved as one body. The undoped stacks' and crystalline oxides' values were calculated beforehand in our DFT code, with the same PAW files. A threshold shift is the vacuum step of a blank, which is the same stack with a layer of HfO₂, less this stack's. The learned potential is poor for open 4f shells, so it melted La in place of Pr, and only the DFT relaxation tells the two apart. There Pr is trivalent, with its 4f electrons held in the core, so their levels are left out of the gap.", "check_against_measurements": "This method missed its check: for six elements, differences between mean shifts were 0.32 V off, where 0.25 was allowed and predicting no change gives 0.44. That supports a large change's direction, and not its size. The other quantities are unchecked. No measured shift was compared for Li. No measured shift was compared for Pr.", "limits": "There is no silicon channel, gate metal or fixed charge, and the layer was put at the interface by hand. The potentials have no explicit long-range electrostatics. PET-MAD's energies favour large dipoles more than r²SCAN's do, so it probably exaggerates differences between layers. The slab's free faces can set its gap. The melt's height is fixed by an assumed volume for each oxide, which the added thickness mostly repeats.", "note": "This is one small glass. Its step scatters from glass to glass by 0.6 to 1.2 V, depending on the layer, so only the mean of many is a prediction. A state's shares are as our DFT code divides it among the atoms, and another division would give other shares.", "caution": "Some of these results are doubtful; see the notes after them.", "zero_of_the_shifts": "The blank only adds HfO₂ to HfO₂, which should shift nothing, yet its vacuum step lies 0.26 ± 0.05 V from that of the stack with no layer, for an unknown cause. So the zero of these shifts is unsure by about that much, and those from the blank were mostly more negative than the measured ones.", "threshold_shift_of_all_cells_V": {"mean": -0.906, "standard_error": 0.068, "cells": 128, "mean_from_the_stack_with_no_layer": -0.641}, "r2SCAN": {"vacuum_step_hafnia_less_silica_eV": 0.042, "slab_gap_eV": 4.357, "highest_filled_state_shares": {"Si": 0.0, "O": 0.94, "Hf": 0.05, "Li": 0.0, "Pr": 0.0}, "lowest_empty_state_shares": {"Si": 0.2, "O": 0.65, "Hf": 0.06, "Li": 0.05, "Pr": 0.04}, "threshold_shift_V": -1.582, "largest_force_left_eV_per_angstrom": 0.098, "dopants": {"Li": {"effective_coordination_number": 3.09, "oxygen_bond_angstrom": 1.96, "share_of_its_oxygens_on_Si": 0.8, "share_of_its_oxygens_on_Hf": 0.4}, "Pr": {"effective_coordination_number": 5.16, "oxygen_bond_angstrom": 2.405, "share_of_its_oxygens_on_Si": 0.75, "share_of_its_oxygens_on_Hf": 0.42}}, "Si_O_Si_bridges": 42, "oxygens_on_one_Si": 12, "O_O_bonds": 0}, "structure_from_the_learned_potentials": {"cell_angstrom": [10.5, 10.5, 28.0], "elements": "Si O Si O O O O Si Si Si O Si Si O O O O O Si O O O Si Si O O Si O O Si Si O Si O O O O O Si O O Si O O O O O Si Si O O O O Si Si O O O O O O Si Si O O O O Si O Si O O O Hf Hf O Hf Hf O Hf Hf O O O O O O O O O Hf Hf Hf O O O O O O O Hf Hf Hf Hf O O O O Hf O O O Hf O O Hf O O O O O Hf O O O O O Hf O O O O Hf O Hf Hf Hf Hf O O O O O Hf Li Li O O O Li Li O Li Pr O Pr O Li", "tags": "11111001000011011001110101010110000100111000010100101100000111001011101122211121121121111122211112121112121211111212221211212212111211111211122111111111111111", "positions_angstrom": [[7.614, 5.714, 9.743], [7.411, 10.248, 14.116], [1.685, 4.405, 10.658], [5.269, 10.278, 11.458], [7.109, 0.288, 9.64], [4.228, 0.771, 5.996], [3.615, 0.023, 8.351], [10.448, 6.846, 10.078], [8.544, 1.323, 6.112], [1.654, 8.799, 6.617], [7.317, 7.693, 6.094], [6.32, 3.353, 6.149], [6.474, 5.906, 12.403], [7.556, 4.071, 9.603], [10.498, 6.438, 8.538], [6.51, 6.264, 10.805], [8.949, 6.351, 10.412], [3.289, 8.769, 6.448], [4.272, 9.977, 6.966], [5.455, 7.004, 16.744], [0.423, 8.343, 10.516], [8.011, 5.646, 12.906], [1.027, 1.058, 5.828], [6.129, 3.365, 9.111], [3.034, 5.487, 8.014], [5.595, 2.289, 10.238], [7.544, 6.204, 6.736], [8.996, 8.076, 13.569], [8.376, 9.32, 7.977], [6.303, 0.933, 10.866], [7.289, 1.295, 13.686], [3.107, 3.1, 7.123], [0.102, 6.146, 6.958], [7.594, 2.522, 5.564], [7.888, 10.376, 5.697], [0.301, 10.239, 12.384], [9.104, 5.886, 6.429], [1.35, 9.315, 8.158], [4.134, 10.068, 12.674], [9.66, 0.105, 9.986], [1.057, 5.931, 10.829], [2.081, 4.222, 7.658], [1.308, 1.248, 7.433], [0.946, 4.78, 6.65], [2.177, 1.953, 5.05], [1.456, 3.62, 12.025], [8.712, 1.345, 7.757], [4.36, 7.794, 13.634], [7.343, 9.203, 6.697], [6.665, 4.953, 6.156], [4.778, 9.357, 14.084], [1.139, 9.95, 5.57], [7.292, 1.397, 12.032], [3.942, 5.602, 9.367], [8.544, 0.18, 8.881], [5.803, 9.532, 7.088], [6.145, 2.661, 7.627], [0.892, 7.412, 6.308], [7.179, 6.339, 8.315], [5.672, 4.591, 12.741], [1.393, 3.808, 9.137], [0.402, 9.999, 10.833], [2.012, 0.276, 8.545], [4.918, 3.121, 5.312], [3.308, 4.696, 10.629], [10.025, 1.533, 5.468], [1.677, 0.316, 10.133], [8.784, 6.583, 14.1], [5.201, 4.657, 9.001], [3.613, 2.255, 5.823], [4.03, 7.101, 9.838], [3.749, 6.694, 14.559], [2.045, 9.709, 21.101], [9.051, 8.037, 22.232], [0.312, 5.601, 20.623], [7.309, 6.348, 18.638], [9.061, 2.73, 20.022], [9.021, 2.766, 16.123], [9.06, 4.611, 21.129], [3.701, 5.751, 16.516], [5.542, 7.96, 18.477], [7.302, 6.792, 22.36], [5.537, 1.902, 18.073], [7.338, 1.15, 19.824], [5.549, 1.645, 21.806], [7.488, 6.645, 15.099], [7.318, 8.942, 18.82], [9.423, 7.192, 16.726], [2.008, 1.893, 18.063], [9.081, 9.905, 17.268], [3.792, 0.31, 21.639], [7.293, 0.309, 21.65], [5.548, 8.046, 22.225], [3.32, 0.882, 12.876], [3.807, 3.674, 19.628], [0.348, 3.652, 15.478], [3.811, 8.938, 18.862], [3.804, 9.232, 22.942], [2.056, 9.854, 17.365], [9.052, 1.641, 21.822], [0.332, 0.346, 17.911], [2.045, 2.722, 16.21], [3.791, 0.339, 17.899], [3.812, 5.604, 20.622], [3.735, 6.342, 18.606], [2.05, 1.645, 21.804], [5.336, 4.5, 17.002], [2.04, 7.138, 20.425], [7.147, 5.564, 16.736], [3.779, 1.116, 19.803], [0.341, 1.216, 16.009], [5.564, 9.888, 17.285], [2.052, 2.735, 20.038], [5.562, 4.618, 21.119], [9.091, 1.923, 18.013], [0.291, 0.307, 21.649], [5.542, 7.138, 20.419], [3.801, 6.79, 22.362], [5.874, 2.043, 14.07], [0.297, 9.227, 22.95], [3.48, 8.52, 12.359], [7.339, 0.362, 17.944], [7.291, 9.23, 22.95], [7.271, 3.839, 15.56], [2.061, 4.615, 21.12], [0.302, 6.786, 22.368], [7.305, 3.693, 19.581], [7.316, 5.602, 20.621], [0.306, 3.678, 19.618], [3.796, 1.437, 16.133], [2.102, 4.502, 17.122], [5.55, 9.71, 21.09], [5.521, 2.674, 16.128], [0.314, 8.967, 18.911], [0.257, 5.622, 16.618], [9.115, 7.968, 18.479], [5.553, 2.731, 20.017], [2.047, 8.041, 22.23], [8.691, 2.033, 14.106], [10.134, 5.838, 14.535], [0.276, 1.136, 19.823], [9.054, 7.134, 20.424], [9.045, 9.705, 21.104], [2.044, 7.916, 18.453], [5.401, 7.989, 10.587], [2.556, 7.624, 10.889], [1.978, 6.993, 16.656], [7.228, 1.4, 16.214], [5.781, 7.314, 12.921], [7.226, 3.872, 13.697], [5.842, 10.205, 15.409], [0.345, 6.311, 18.678], [7.145, 8.463, 13.883], [9.823, 10.074, 14.404], [9.038, 4.58, 17.126], [3.816, 3.18, 12.854], [3.586, 3.776, 15.119], [0.311, 4.272, 13.596]]}, "structure_after_r2SCAN": {"cell_angstrom": [10.5, 10.5, 28.0], "elements": "Si O Si O O O O Si Si Si O Si Si O O O O O Si O O O Si Si O O Si O O Si Si O Si O O O O O Si O O Si O O O O O Si Si O O O O Si Si O O O O O O Si Si O O O O Si O Si O O O Hf Hf O Hf Hf O Hf Hf O O O O O O O O O Hf Hf Hf O O O O O O O Hf Hf Hf Hf O O O O Hf O O O Hf O O Hf O O O O O Hf O O O O O Hf O O O O Hf O Hf Hf Hf Hf O O O O O Hf Li Li O O O Li Li O Li Pr O Pr O Li", "tags": "11111001000011011001110101010110000100111000010100101100000111001011101122211121121121111122211112121112121211111212221211212212111211111211122111111111111111", "positions_angstrom": [[7.594, 5.732, 9.75], [7.308, 10.355, 14.082], [1.664, 4.438, 10.638], [5.236, 10.285, 11.361], [7.097, 0.312, 9.6], [4.228, 0.771, 5.996], [3.615, 0.023, 8.351], [10.425, 6.877, 10.073], [8.544, 1.323, 6.112], [1.654, 8.799, 6.617], [7.317, 7.693, 6.094], [6.32, 3.353, 6.149], [6.402, 6.004, 12.359], [7.533, 4.087, 9.615], [10.498, 6.438, 8.538], [6.472, 6.329, 10.757], [8.934, 6.364, 10.401], [3.289, 8.769, 6.448], [4.272, 9.977, 6.966], [5.352, 7.177, 16.603], [0.396, 8.375, 10.503], [7.942, 5.748, 12.84], [1.027, 1.058, 5.828], [6.112, 3.384, 9.108], [3.034, 5.487, 8.014], [5.543, 2.3, 10.2], [7.544, 6.204, 6.736], [8.892, 8.216, 13.437], [8.376, 9.32, 7.977], [6.266, 0.948, 10.812], [7.198, 1.395, 13.632], [3.107, 3.1, 7.123], [0.102, 6.146, 6.958], [7.594, 2.522, 5.564], [7.888, 10.376, 5.697], [0.318, 10.294, 12.389], [9.104, 5.886, 6.429], [1.35, 9.315, 8.158], [4.07, 10.152, 12.554], [9.649, 0.129, 9.99], [1.048, 5.964, 10.803], [2.081, 4.222, 7.658], [1.308, 1.248, 7.433], [0.946, 4.78, 6.65], [2.177, 1.953, 5.05], [1.423, 3.659, 11.998], [8.712, 1.345, 7.757], [4.262, 7.902, 13.53], [7.343, 9.203, 6.697], [6.665, 4.953, 6.156], [4.68, 9.459, 13.984], [1.139, 9.95, 5.57], [7.241, 1.425, 11.977], [3.939, 5.628, 9.362], [8.544, 0.18, 8.881], [5.803, 9.532, 7.088], [6.145, 2.661, 7.627], [0.892, 7.412, 6.308], [7.179, 6.339, 8.315], [5.603, 4.688, 12.68], [1.387, 3.812, 9.127], [0.389, 10.031, 10.849], [2.012, 0.276, 8.545], [4.918, 3.121, 5.312], [3.288, 4.731, 10.618], [10.025, 1.533, 5.468], [1.668, 0.326, 10.122], [8.716, 6.734, 13.995], [5.188, 4.674, 8.989], [3.613, 2.255, 5.823], [4.02, 7.136, 9.8], [3.62, 6.804, 14.431], [1.944, 9.888, 20.969], [8.95, 8.217, 22.099], [0.211, 5.78, 20.491], [7.212, 6.531, 18.492], [8.958, 2.913, 19.907], [8.919, 2.934, 16.024], [8.959, 4.791, 20.996], [3.591, 5.919, 16.405], [5.447, 8.141, 18.342], [7.2, 6.972, 22.227], [5.44, 2.074, 17.95], [7.235, 1.339, 19.695], [5.448, 1.824, 21.673], [7.404, 6.798, 14.981], [7.224, 9.126, 18.698], [9.353, 7.387, 16.57], [1.906, 2.059, 17.94], [8.985, 10.074, 17.123], [3.691, 0.489, 21.506], [7.192, 0.488, 21.518], [5.447, 8.225, 22.092], [3.297, 0.991, 12.698], [3.706, 3.862, 19.5], [0.233, 3.8, 15.383], [3.713, 9.113, 18.753], [3.702, 9.411, 22.809], [1.956, 10.017, 17.262], [8.95, 1.821, 21.689], [0.231, 0.513, 17.802], [1.943, 2.872, 16.088], [3.688, 0.501, 17.791], [3.711, 5.783, 20.489], [3.633, 6.523, 18.464], [1.949, 1.825, 21.671], [5.217, 4.661, 16.864], [1.939, 7.318, 20.292], [7.026, 5.72, 16.606], [3.68, 1.308, 19.677], [0.256, 1.353, 15.889], [5.461, 10.053, 17.178], [1.951, 2.919, 19.919], [5.461, 4.797, 20.986], [8.992, 2.086, 17.896], [0.19, 0.487, 21.516], [5.441, 7.317, 20.287], [3.7, 6.97, 22.23], [5.786, 2.163, 13.954], [0.196, 9.407, 22.818], [3.397, 8.617, 12.244], [7.238, 0.533, 17.823], [7.19, 9.41, 22.818], [7.168, 3.989, 15.452], [1.96, 4.795, 20.988], [0.201, 6.966, 22.236], [7.203, 3.882, 19.447], [7.215, 5.781, 20.489], [0.205, 3.865, 19.487], [3.699, 1.57, 16.014], [2.01, 4.662, 16.978], [5.449, 9.89, 20.957], [5.407, 2.826, 16.017], [0.203, 9.149, 18.796], [0.157, 5.794, 16.499], [9.014, 8.14, 18.336], [5.453, 2.913, 19.899], [1.946, 8.22, 22.098], [8.608, 2.137, 14.019], [10.072, 5.993, 14.414], [0.178, 1.327, 19.697], [8.953, 7.314, 20.291], [8.944, 9.884, 20.972], [1.942, 8.099, 18.328], [5.356, 8.054, 10.602], [2.513, 7.688, 10.802], [1.878, 7.174, 16.53], [7.117, 1.552, 16.086], [5.688, 7.419, 12.825], [7.164, 3.967, 13.602], [5.711, 10.358, 15.315], [0.241, 6.494, 18.54], [7.048, 8.574, 13.841], [9.697, 10.216, 14.374], [8.932, 4.758, 16.996], [3.772, 3.259, 12.772], [3.482, 3.881, 14.973], [0.254, 4.4, 13.517]]}, "notes_on_the_results": {"known_limit": "Where our DFT code holds a lanthanide's 4f shell in the core, it uses pslibrary's PAW files with an added f projector. That projector was set by agreement with VASP, so a repeat in VASP isn't wholly independent. "}, "run_times": ["melt and quench of 2 cells with the learned potential PET-MAD, 64 runs (158 atoms): 2,025 to 6,160 s each on 4 vCPUs (AMD EPYC, Intel Xeon).", "r²SCAN relaxation in our DFT code, 128 runs (158 atoms): 114 to 981 s each on 16 vCPUs (AMD EPYC, Intel Xeon).", "HSE06 single point in our DFT code, 4 runs (158 atoms): 711 to 928 s each on 16 vCPUs (Intel Xeon)."]}